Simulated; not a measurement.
{"formula": "BaZn11", "space_group": "I4_1/amd", "property": "plasma frequency and Fermi velocity", "method": {"name": "r²SCAN", "program": "The DFT code and BoltzTraP2 26.3.1", "known_error": "In our tests on 28 metals, its plasma frequencies missed the measured ones by 13% in the median and were mostly too high, most of all in the magnets Fe and FeSn, at 1.7 and 2.6 times the measured."}, "notes": ["BoltzTraP2 interpolated the bands from 943 irreducible k-points. The sums over the Fermi surface are at 300 K, without spin–orbit coupling. The plasma frequency is Drude's, unscreened. All electrons are taken to have one mean free path λ, which isn't calculated. Correlations that make electrons heavier are left out."], "structure": {"origin_choice": 2, "cell": {"a": 10.703, "c": 6.905}, "sites": [["Ba", "4a", 0, 0.75, 0.125], ["Zn", "4b", 0, 0.25, 0.375], ["Zn", "8d", 0, 0, 0.5], ["Zn", "32i", 0.1243, 0.0427, 0.1854]], "relaxed_in": "r²SCAN", "starting_structure": "a calculated one from the Alexandria database"}, "values": {"plasma_frequency_eV": 3.93, "rms_fermi_velocity_1e5_m_per_s": 7.35, "resistivity_times_mean_free_path_1e-16_ohm_m2": 25.4, "lowest_plasma_frequency_eV": 3.61, "highest_plasma_frequency_eV": 4.08, "resistivity_times_mean_free_path_along_best_axis_1e-16_ohm_m2": 23.6, "resistivity_times_mean_free_path_along_worst_axis_1e-16_ohm_m2": 29.7}, "ground_state": {"method": "r²SCAN", "program": "dft", "energy_above_hull_meV_per_atom": 29, "magnetic_order": "none"}, "notes_on_the_results": {"notes": ["The plasma frequency is 4.08 eV in the ab plane and 3.61 along c, with a root mean square of 3.93. On their own k-mesh, these sums have 0.18 states per eV and atom at the Fermi level.", "The resistivity times λ is 23.6 × 10⁻¹⁶ Ω m² in the ab plane and 29.7 along c, with a harmonic mean of 25.4."]}, "run_times": {"this_property": ["r²SCAN single point with band energies, 9 runs (24 atoms, 108 k-points): from 25 s (bands at 29 k-points) to 2.4 min (bands at 943 k-points) on 16 vCPUs, summing to 10 min.", "BoltzTraP2, band interpolation and Boltzmann transport, 5 runs (24 atoms, 6 bands): from 4 s (29 irreducible k-points) to 10 s (943 irreducible k-points) on 4 vCPUs (Intel Xeon), summing to 33 s.", "Together these used 2.8 vCPU-hours."]}}